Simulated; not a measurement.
{"material": "amorphous SiO₂/largely crystalline HfO₂ with an oxide layer of 50% Ac and 50% Ge", "family": "dipole layers between amorphous silica and largely crystalline hafnia", "design": {"dopant": "Ge", "codopant": "Ac", "share": 50}, "added_cations_1e14_per_cm2": {"Ac": 3.63, "Ge": 3.63}, "method": "Learned potentials made this structure. NEP89 quenched the two films, and PET-MAD relaxed them, and then, with every mass set to 25 u, melted the middle of the stack at 5000 K, held it at 3200 K for 4.5 ps, cooled it to 1400 K in 9 ps and then to 100 K, and relaxed it. r²SCAN at 500 eV (PAW, Γ point, dipole correction) then relaxed it for up to 12 steps, towards 0.12 eV/Å. Atoms tagged 0 stayed where the potentials put them, and those tagged 2 moved as one body. The undoped stacks' and crystalline oxides' values were calculated beforehand in the DFT code, with the same PAW files. A threshold shift is the vacuum step of a blank, which is the same stack with a layer of HfO₂, less this stack's.", "check_against_measurements": "This method missed its check: for six elements, differences between mean shifts were 0.32 V off, where 0.25 was allowed and predicting no change gives 0.44. That supports a large change's direction, and not its size. The other quantities are unchecked. No measured shift was compared for Ac. No measured shift was compared for Ge.", "limits": "There is no silicon channel, gate metal or fixed charge, and the layer was put at the interface by hand. The potentials have no explicit long-range electrostatics. PET-MAD's energies favour large dipoles more than r²SCAN's do, so it probably exaggerates differences between layers. The slab's free faces can set its gap. The melt's height is fixed by an assumed volume for each oxide, which the added thickness mostly repeats.", "note": "This is one small glass. Its step scatters from glass to glass by 0.6 to 1.2 V, depending on the layer, so only the mean of many is a prediction. A state's shares are as the DFT code divides it among the atoms, and another division would give other shares.", "zero_of_the_shifts": "The blank only adds HfO₂ to HfO₂, which should shift nothing, yet its vacuum step lies 0.26 ± 0.05 V from that of the stack with no layer, for an unknown cause. So the zero of these shifts is unsure by about that much, and those from the blank were mostly more negative than the measured ones.", "threshold_shift_of_all_cells_V": {"mean": -0.442, "standard_error": 0.082, "cells": 124, "mean_from_the_stack_with_no_layer": -0.177}, "left_out_of_the_mean_because": "the gap was under 0.2 eV", "r2SCAN": {"vacuum_step_hafnia_less_silica_eV": -0.118, "slab_gap_eV": 0.016, "highest_filled_state_shares": {"O": 0.92, "Si": 0.0, "Hf": 0.05, "Ac": 0.0, "Ge": 0.02}, "lowest_empty_state_shares": {"O": 0.63, "Si": 0.02, "Hf": 0.02, "Ac": 0.01, "Ge": 0.32}, "threshold_shift_V": -1.557, "largest_force_left_eV_per_angstrom": 0.496, "dopants": {"Ac": {"effective_coordination_number": 5.83, "oxygen_bond_angstrom": 2.55, "share_of_its_oxygens_on_Si": 0.3, "share_of_its_oxygens_on_Hf": 0.7}, "Ge": {"effective_coordination_number": 3.69, "oxygen_bond_angstrom": 1.768, "share_of_its_oxygens_on_Si": 0.67, "share_of_its_oxygens_on_Hf": 0.27}}, "Si_O_Si_bridges": 41, "oxygens_on_one_Si": 14, "O_O_bonds": 0}, "structure_from_the_learned_potentials": {"cell_angstrom": [10.5, 10.5, 30.0], "elements": "O O O Si O O O Si Si Si O O O O Si O O O O O O O O O O Si Si O O O Si Si O Si O O Si O O O Si Si Si O Si O O Si O O O O O O O O Si O Si O O Si Si O Si O Si Si O Si O O O Hf O O Hf O O Hf O O O Hf O O Hf Hf Hf O O Hf Hf O O O Hf Hf O O O O O O O Hf O Hf Hf Hf O O O O O O O Hf O O Hf O O Hf O Hf O O O Hf Hf O Hf O O O O O O O O Hf Hf O O O O Ac O O O Ge Ge Ac Ge O O O O Ac O O Ge Ac O O", "tags": "1001110110101101100000101001101011100010000010100111001000101100001101112212211111121222211122112122221221111212122211112211211111112121122221211111111111111111111111", "positions_angstrom": [[7.088, 9.669, 10.032], [8.244, 7.063, 5.36], [1.873, 1.411, 7.179], [0.761, 3.214, 12.221], [1.242, 4.792, 12.206], [2.386, 6.286, 10.326], [1.326, 9.439, 7.448], [6.589, 4.845, 10.881], [9.869, 2.681, 9.798], [7.905, 9.722, 8.655], [2.755, 0.377, 12.032], [9.821, 8.393, 6.638], [4.826, 7.858, 13.966], [2.213, 4.498, 15.956], [4.308, 3.884, 6.568], [0.5, 9.549, 11.978], [3.732, 1.25, 14.351], [9.495, 9.501, 8.985], [7.973, 9.884, 5.444], [5.726, 4.216, 5.845], [7.394, 2.097, 5.712], [3.8, 10.243, 7.673], [7.459, 2.015, 13.287], [7.485, 3.846, 7.761], [7.281, 5.638, 9.616], [7.238, 3.66, 6.148], [0.405, 1.994, 6.928], [9.795, 3.148, 12.878], [1.252, 0.177, 14.219], [1.698, 5.361, 7.915], [5.662, 7.129, 15.128], [2.68, 9.256, 8.296], [0.718, 2.656, 10.701], [2.067, 9.529, 11.469], [8.766, 1.928, 10.753], [7.784, 0.582, 7.774], [1.443, 4.853, 6.384], [3.001, 4.612, 5.874], [1.817, 2.522, 13.173], [8.394, 4.509, 5.37], [8.338, 4.94, 8.619], [3.43, 1.327, 7.568], [1.965, 6.646, 8.854], [0.536, 7.417, 8.911], [6.649, 9.043, 11.488], [4.382, 4.26, 8.172], [9.442, 4.226, 9.566], [0.031, 8.687, 8.04], [7.431, 8.528, 7.616], [2.29, 9.561, 9.859], [6.853, 6.168, 14.537], [6.423, 10.215, 12.582], [0.649, 3.451, 6.291], [0.347, 5.81, 5.581], [9.102, 10.422, 13.699], [4.195, 2.248, 6.481], [9.213, 5.822, 5.896], [9.158, 5.789, 7.523], [2.464, 1.063, 13.475], [9.852, 1.128, 6.048], [6.145, 5.942, 11.958], [0.037, 9.706, 13.555], [8.248, 0.815, 6.22], [3.086, 7.684, 8.235], [8.273, 8.459, 6.201], [10.147, 2.132, 8.323], [2.635, 5.166, 11.433], [4.235, 3.389, 9.54], [3.798, 1.894, 9.04], [8.385, 2.687, 12.18], [2.676, 8.228, 12.22], [5.612, 3.661, 10.34], [9.22, 1.092, 22.365], [5.296, 9.928, 23.065], [2.126, 7.157, 18.619], [4.022, 2.786, 24.263], [5.495, 6.249, 22.753], [8.396, 6.73, 19.176], [9.671, 7.927, 22.01], [1.882, 4.446, 20.451], [0.469, 10.455, 20.421], [6.597, 4.768, 19.364], [3.145, 2.654, 19.891], [2.916, 7.811, 24.009], [2.996, 9.667, 20.151], [1.128, 4.462, 22.57], [5.389, 2.716, 22.723], [7.849, 1.049, 23.901], [0.458, 6.458, 22.553], [6.697, 0.351, 15.47], [5.702, 2.426, 20.637], [6.652, 0.671, 20.132], [2.675, 4.464, 23.872], [3.476, 9.766, 24.458], [8.983, 3.916, 22.043], [7.498, 6.718, 21.707], [0.057, 2.66, 22.83], [2.325, 0.958, 20.679], [6.095, 8.197, 23.554], [6.944, 6.036, 24.25], [3.882, 4.369, 22.227], [6.41, 4.434, 22.346], [2.139, 7.141, 16.085], [8.81, 9.57, 23.863], [1.221, 8.406, 23.1], [6.851, 7.995, 20.115], [1.392, 4.522, 18.382], [5.689, 9.416, 17.379], [8.34, 4.971, 20.374], [8.07, 7.67, 23.424], [9.027, 4.056, 18.731], [9.218, 2.719, 24.382], [7.418, 9.38, 18.591], [1.544, 2.794, 24.435], [1.646, 6.22, 24.314], [1.2, 0.803, 22.894], [7.286, 3.062, 16.676], [9.377, 10.048, 19.103], [9.792, 6.092, 16.748], [2.276, 1.792, 17.157], [10.307, 9.899, 22.301], [3.949, 7.839, 22.351], [8.291, 9.624, 20.844], [8.87, 2.382, 17.595], [6.233, 0.106, 24.64], [3.145, 5.807, 17.28], [5.134, 8.019, 18.696], [0.956, 2.594, 20.95], [5.3, 6.77, 20.77], [3.495, 7.626, 20.22], [4.838, 3.827, 19.42], [6.498, 8.124, 16.077], [7.982, 4.362, 23.748], [8.341, 1.422, 19.361], [6.513, 0.987, 22.336], [2.129, 6.421, 21.262], [10.432, 5.578, 20.445], [6.743, 2.801, 24.231], [9.374, 6.095, 23.76], [3.899, 0.989, 22.387], [4.1, 6.077, 24.272], [0.015, 6.552, 18.532], [2.775, 1.185, 24.033], [10.391, 8.509, 18.305], [3.621, 5.804, 12.524], [9.927, 0.588, 17.462], [5.632, 0.794, 18.387], [7.367, 5.42, 17.067], [4.813, 6.223, 16.177], [7.709, 4.053, 11.717], [7.731, 8.058, 12.162], [4.266, 7.457, 12.379], [7.842, 6.396, 12.931], [0.594, 6.097, 14.748], [7.393, 0.35, 13.902], [3.926, 9.925, 16.691], [3.136, 3.867, 10.629], [0.145, 8.395, 14.461], [3.58, 5.364, 19.483], [1.612, 9.623, 16.713], [5.732, 9.502, 21.009], [10.304, 3.169, 16.398], [1.425, 3.275, 16.993], [4.837, 1.906, 16.253], [5.188, 8.342, 11.184], [4.515, 3.976, 17.502]]}, "structure_after_r2SCAN": {"cell_angstrom": [10.5, 10.5, 30.0], "elements": "O O O Si O O O Si Si Si O O O O Si O O O O O O O O O O Si Si O O O Si Si O Si O O Si O O O Si Si Si O Si O O Si O O O O O O O O Si O Si O O Si Si O Si O Si Si O Si O O O Hf O O Hf O O Hf O O O Hf O O Hf Hf Hf O O Hf Hf O O O Hf Hf O O O O O O O Hf O Hf Hf Hf O O O O O O O Hf O O Hf O O Hf O Hf O O O Hf Hf O Hf O O O O O O O O Hf Hf O O O O Ac O O O Ge Ge Ac Ge O O O O Ac O O Ge Ac O O", "tags": "1001110110101101100000101001101011100010000010100111001000101100001101112212211111121222211122112122221221111212122211112211211111112121122221211111111111111111111111", "positions_angstrom": [[7.084, 9.762, 10.024], [8.244, 7.063, 5.36], [1.873, 1.411, 7.179], [0.823, 3.188, 12.225], [1.331, 4.754, 12.231], [2.389, 6.29, 10.33], [1.326, 9.439, 7.448], [6.6, 4.791, 10.836], [9.916, 2.709, 9.788], [7.905, 9.722, 8.655], [2.951, 0.398, 12.114], [9.821, 8.393, 6.638], [5.009, 7.888, 13.924], [3.16, 4.509, 15.981], [4.308, 3.884, 6.568], [0.625, 9.654, 11.852], [3.55, 1.19, 14.712], [9.495, 9.501, 8.985], [7.973, 9.884, 5.444], [5.726, 4.216, 5.845], [7.394, 2.097, 5.712], [3.8, 10.243, 7.673], [7.512, 1.969, 13.188], [7.485, 3.846, 7.761], [7.276, 5.636, 9.607], [7.238, 3.66, 6.148], [0.405, 1.994, 6.928], [9.84, 3.181, 12.853], [1.335, -0.028, 14.194], [1.698, 5.361, 7.915], [6.074, 7.385, 15.028], [2.68, 9.256, 8.296], [0.768, 2.676, 10.685], [2.203, 9.615, 11.459], [8.796, 1.969, 10.723], [7.784, 0.582, 7.774], [1.443, 4.853, 6.384], [3.001, 4.612, 5.874], [1.818, 2.436, 13.194], [8.394, 4.509, 5.37], [8.338, 4.94, 8.619], [3.43, 1.327, 7.568], [1.965, 6.646, 8.854], [0.536, 7.417, 8.911], [6.713, 9.064, 11.447], [4.382, 4.26, 8.172], [9.459, 4.25, 9.563], [0.031, 8.687, 8.04], [7.431, 8.528, 7.616], [2.394, 9.63, 9.854], [7.172, 6.319, 14.35], [6.56, 10.086, 12.683], [0.649, 3.451, 6.291], [0.347, 5.81, 5.581], [9.262, 10.354, 13.614], [4.195, 2.248, 6.481], [9.213, 5.822, 5.896], [9.158, 5.789, 7.523], [2.493, 1.003, 13.563], [9.852, 1.128, 6.048], [6.124, 5.921, 11.888], [0.151, 9.535, 13.437], [8.248, 0.815, 6.22], [3.086, 7.684, 8.235], [8.273, 8.459, 6.201], [10.147, 2.132, 8.323], [2.686, 5.187, 11.439], [4.262, 3.373, 9.529], [3.798, 1.894, 9.04], [8.448, 2.707, 12.151], [2.785, 8.295, 12.204], [5.676, 3.585, 10.3], [10.017, 1.464, 22.278], [6.094, 10.3, 22.978], [2.884, 7.55, 18.599], [4.82, 3.158, 24.176], [6.293, 6.621, 22.666], [9.189, 7.09, 19.095], [10.477, 8.322, 21.903], [2.643, 4.815, 20.413], [1.228, 10.798, 20.319], [7.403, 5.172, 19.372], [3.942, 3.107, 19.927], [3.713, 8.183, 23.922], [3.792, 10.062, 20.084], [1.925, 4.834, 22.483], [6.187, 3.087, 22.636], [8.647, 1.421, 23.814], [1.256, 6.83, 22.466], [7.073, 0.582, 15.476], [6.498, 2.789, 20.547], [7.36, 1.048, 20.011], [3.473, 4.836, 23.785], [4.274, 10.138, 24.371], [9.804, 4.302, 21.971], [8.313, 7.098, 21.616], [0.855, 3.032, 22.743], [3.083, 1.362, 20.536], [6.893, 8.569, 23.467], [7.742, 6.408, 24.163], [4.68, 4.741, 22.14], [7.208, 4.806, 22.259], [2.495, 7.199, 16.238], [9.607, 9.942, 23.776], [2.019, 8.778, 23.013], [7.641, 8.325, 19.995], [2.121, 4.877, 18.317], [6.464, 9.748, 17.255], [9.178, 5.348, 20.315], [8.868, 8.042, 23.337], [9.791, 4.368, 18.696], [10.016, 3.09, 24.295], [8.196, 9.701, 18.448], [2.342, 3.166, 24.348], [2.444, 6.592, 24.227], [1.997, 1.175, 22.807], [8.076, 3.387, 16.568], [10.128, 10.404, 18.999], [10.316, 6.34, 16.707], [2.902, 2.024, 17.547], [11.105, 10.271, 22.214], [4.747, 8.211, 22.264], [9.044, 9.9, 20.743], [9.624, 2.752, 17.525], [7.031, 0.478, 24.553], [3.81, 6.033, 17.334], [5.96, 8.3, 18.586], [1.69, 2.968, 20.836], [6.091, 7.096, 20.686], [4.313, 8.018, 20.133], [5.637, 4.285, 19.496], [7.026, 8.472, 15.715], [8.779, 4.734, 23.661], [9.06, 1.732, 19.248], [7.31, 1.359, 22.249], [2.94, 6.817, 21.208], [11.243, 5.985, 20.346], [7.541, 3.173, 24.144], [10.172, 6.467, 23.673], [4.697, 1.361, 22.3], [4.898, 6.449, 24.185], [0.722, 6.921, 18.37], [3.573, 1.557, 23.946], [11.104, 8.866, 18.162], [3.651, 5.862, 12.537], [10.681, 0.953, 17.375], [6.352, 1.112, 18.282], [7.921, 5.735, 17.077], [5.381, 6.544, 16.196], [7.739, 4.099, 11.75], [7.885, 8.033, 11.919], [4.336, 7.507, 12.379], [7.774, 6.435, 12.679], [1.131, 5.98, 14.813], [7.617, 0.336, 13.878], [4.624, 10.208, 16.813], [3.224, 3.898, 10.647], [0.195, 8.058, 14.015], [4.297, 5.771, 19.403], [2.315, 9.989, 16.667], [6.508, 9.847, 20.892], [11.102, 3.534, 16.292], [2.155, 3.513, 17.07], [5.267, 2.205, 16.273], [5.279, 8.333, 11.16], [5.407, 4.302, 17.574]]}, "run_times": ["melt and quench of 2 cells with the learned potential PET-MAD, 64 runs (166 atoms): 2,563 to 6,130 s each on 4 vCPUs (AMD EPYC, Intel Xeon).", "r²SCAN relaxation, 128 runs (166 atoms): 280 to 3,673 s each on 16 vCPUs (AMD EPYC, Intel Xeon).", "HSE06 single point, 4 runs (166 atoms): 729 to 1,142 s each on 16 vCPUs (AMD EPYC)."]}